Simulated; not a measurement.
{"material": "amorphous SiO₂/largely crystalline HfO₂ with an oxide layer of 50% La and 50% Lu", "family": "dipole layers between amorphous silica and largely crystalline hafnia", "design": {"dopant": "La", "codopant": "Lu", "share": 50}, "added_cations_1e14_per_cm2": {"La": 3.63, "Lu": 3.63}, "method": "Learned potentials made this structure. NEP89 quenched the two films, and PET-MAD relaxed them, and then, with every mass set to 25 u, melted the middle of the stack at 5000 K, held it at 3200 K for 4.5 ps, cooled it to 1400 K in 9 ps and then to 100 K, and relaxed it. r²SCAN at 500 eV (PAW, Γ point, dipole correction) then relaxed it for up to 12 steps, towards 0.12 eV/Å. Atoms tagged 0 stayed where the potentials put them, and those tagged 2 moved as one body. The undoped stacks' and crystalline oxides' values were calculated beforehand in the DFT code, with the same PAW files. A threshold shift is the vacuum step of a blank, which is the same stack with a layer of HfO₂, less this stack's.", "check_against_measurements": "This method missed its check: for six elements, differences between mean shifts were 0.32 V off, where 0.25 was allowed and predicting no change gives 0.44. That supports a large change's direction, and not its size. The other quantities are unchecked. No measured shift was compared for Lu.", "limits": "There is no silicon channel, gate metal or fixed charge, and the layer was put at the interface by hand. The potentials have no explicit long-range electrostatics. PET-MAD's energies favour large dipoles more than r²SCAN's do, so it probably exaggerates differences between layers. The slab's free faces can set its gap. The melt's height is fixed by an assumed volume for each oxide, which the added thickness mostly repeats.", "note": "This is one small glass. Its step scatters from glass to glass by 0.6 to 1.2 V, depending on the layer, so only the mean of many is a prediction. A state's shares are as the DFT code divides it among the atoms, and another division would give other shares.", "zero_of_the_shifts": "The blank only adds HfO₂ to HfO₂, which should shift nothing, yet its vacuum step lies 0.26 ± 0.05 V from that of the stack with no layer, for an unknown cause. So the zero of these shifts is unsure by about that much, and those from the blank were mostly more negative than the measured ones.", "threshold_shift_of_all_cells_V": {"mean": -0.413, "standard_error": 0.068, "cells": 128, "mean_from_the_stack_with_no_layer": -0.148}, "r2SCAN": {"vacuum_step_hafnia_less_silica_eV": -0.463, "slab_gap_eV": 3.722, "highest_filled_state_shares": {"O": 0.92, "Si": 0.01, "Hf": 0.01, "Lu": 0.04, "La": 0.02}, "lowest_empty_state_shares": {"O": 0.59, "Si": 0.28, "Hf": 0.0, "Lu": 0.03, "La": 0.1}, "threshold_shift_V": -1.107, "largest_force_left_eV_per_angstrom": 0.66, "dopants": {"La": {"effective_coordination_number": 5.0, "oxygen_bond_angstrom": 2.435, "share_of_its_oxygens_on_Si": 0.67, "share_of_its_oxygens_on_Hf": 0.48}, "Lu": {"effective_coordination_number": 5.68, "oxygen_bond_angstrom": 2.234, "share_of_its_oxygens_on_Si": 0.47, "share_of_its_oxygens_on_Hf": 0.53}}, "Si_O_Si_bridges": 39, "oxygens_on_one_Si": 17, "O_O_bonds": 0}, "structure_from_the_learned_potentials": {"cell_angstrom": [10.5, 10.5, 29.0], "elements": "O Si Si O O Si Si O O Si O O O O O O Si Si O O O O O Si O O O O O Si O O Si Si Si O O O O O Si O Si O O Si O Si O O O O O O Si Si Si O Si O Si O O O O O Si Si Si O O O O O O O Hf O O Hf Hf O Hf O Hf O O Hf O O O Hf O O Hf O Hf O O Hf O O O O Hf O O O Hf Hf O O O Hf O Hf O Hf O O O Hf O Hf O Hf O O O Hf O O Hf O O Hf O Hf O O O Hf O O O O O Lu O La O La O O Lu O O La La O O O Lu Lu", "tags": "01110110100100100000110011110000010110001101001101000110001101001101100012212112121121211212222111121122221221122221211121122112121112212211212211111111111111111111", "positions_angstrom": [[3.617, 1.126, 7.357], [6.048, 0.349, 13.52], [6.434, 1.518, 10.822], [7.744, 0.84, 10.076], [2.63, 7.328, 5.531], [5.471, 6.688, 12.979], [0.824, 2.645, 10.272], [6.095, 4.151, 5.768], [5.545, 7.044, 11.311], [1.507, 3.139, 6.153], [9.418, 0.23, 5.984], [4.988, 0.837, 10.458], [2.141, 4.634, 5.914], [0.182, 6.115, 5.976], [6.263, 2.978, 10.126], [10.441, 2.784, 5.821], [6.279, 2.517, 5.958], [1.749, 6.162, 6.307], [7.219, 9.412, 6.836], [8.988, 1.961, 7.907], [2.707, 0.066, 11.919], [0.056, 6.433, 11.016], [2.459, 2.173, 5.257], [8.832, 9.543, 6.937], [1.522, 4.317, 13.703], [4.783, 5.228, 13.094], [5.222, 9.841, 12.523], [0.415, 8.467, 16.095], [9.32, 8.074, 6.541], [2.61, 7.685, 8.626], [4.846, 8.746, 6.297], [6.202, 2.205, 7.557], [6.778, 5.261, 6.758], [0.533, 8.591, 14.492], [9.443, 6.507, 6.912], [10.362, 1.354, 9.965], [9.278, 4.416, 13.258], [1.699, 2.822, 7.748], [9.465, 6.393, 8.544], [7.808, 2.2, 5.506], [10.111, 2.405, 15.846], [4.042, 8.936, 10.397], [3.26, 8.761, 6.074], [1.694, 8.162, 9.827], [5.09, 1.649, 5.241], [9.194, 1.832, 6.282], [2.362, 2.164, 9.892], [4.169, 10.219, 11.36], [9.324, 9.931, 8.436], [0.243, 4.099, 9.586], [3.969, 6.852, 8.94], [2.619, 8.9, 7.552], [6.53, 4.688, 8.258], [4.502, 7.586, 13.965], [0.152, 3.639, 13.229], [3.077, 2.262, 8.384], [6.088, 8.315, 7.203], [6.265, 6.781, 6.713], [10.374, 5.667, 9.696], [10.424, 2.314, 14.237], [3.602, 1.123, 5.726], [0.67, 2.85, 11.854], [8.343, 5.433, 6.413], [1.749, 6.509, 7.914], [6.65, 1.49, 12.425], [7.926, 0.652, 18.109], [5.746, 3.326, 8.635], [9.05, 0.901, 9.126], [4.981, 7.708, 9.956], [5.972, 8.356, 8.836], [3.092, 10.142, 5.224], [4.138, 3.494, 8.484], [0.565, 1.23, 16.459], [0.484, 7.896, 21.753], [0.533, 9.647, 23.708], [5.591, 9.792, 16.573], [1.899, 9.646, 22.233], [7.584, 6.108, 20.187], [3.117, 5.893, 15.885], [7.148, 2.639, 22.251], [6.336, 9.579, 18.416], [5.737, 0.894, 21.763], [4.233, 4.315, 16.677], [9.948, 6.341, 19.131], [9.74, 4.39, 23.343], [7.166, 10.006, 14.269], [8.592, 9.643, 23.773], [8.869, 7.868, 19.785], [5.415, 1.203, 18.491], [8.259, 4.389, 21.965], [2.868, 0.908, 18.068], [7.148, 6.14, 22.251], [3.335, 9.644, 23.767], [8.594, 6.143, 23.773], [1.899, 2.645, 22.23], [4.849, 9.522, 19.782], [3.514, 7.878, 19.546], [5.212, 4.122, 18.562], [7.646, 9.644, 20.2], [7.151, 9.641, 22.247], [10.026, 9.329, 19.113], [7.571, 7.88, 18.233], [5.778, 2.639, 23.724], [5.732, 4.388, 21.765], [1.898, 6.146, 22.233], [3.014, 7.896, 21.949], [4.814, 6.24, 19.843], [8.262, 7.891, 21.96], [9.738, 7.892, 23.343], [3.618, 4.595, 19.856], [2.368, 9.698, 20.109], [5.734, 7.885, 21.764], [8.592, 2.639, 23.776], [9.74, 0.892, 23.342], [5.779, 6.137, 23.724], [1.476, 2.641, 17.951], [0.482, 4.394, 21.752], [3.754, 0.744, 19.845], [2.685, 4.421, 18.074], [3.017, 10.11, 15.835], [0.535, 2.645, 23.709], [9.07, 4.508, 19.75], [2.808, 2.641, 20.111], [4.481, 4.393, 23.345], [5.777, 9.641, 23.714], [9.142, 0.678, 19.714], [2.333, 6.17, 20.161], [3.016, 0.893, 21.947], [0.183, 3.819, 18.975], [4.481, 7.892, 23.345], [0.42, 3.713, 16.43], [9.67, 8.252, 13.647], [7.088, 2.548, 17.861], [3.012, 4.398, 21.949], [0.534, 6.143, 23.709], [4.452, 1.002, 16.481], [0.487, 0.899, 21.751], [4.482, 0.892, 23.344], [8.901, 6.331, 15.841], [2.435, 8.032, 17.878], [8.265, 0.892, 21.956], [6.294, 6.105, 18.413], [3.336, 2.644, 23.76], [3.335, 6.146, 23.764], [7.84, 4.483, 18.137], [0.353, 1.242, 18.957], [5.039, 7.78, 17.993], [3.986, 8.149, 16.081], [6.975, 6.726, 13.601], [2.281, 1.188, 14.053], [5.827, 5.642, 16.475], [7.681, 4.726, 14.908], [5.771, 2.796, 16.36], [8.078, 2.584, 19.964], [2.871, 5.884, 13.819], [1.623, 7.623, 13.73], [0.838, 10.057, 13.861], [0.5, 6.066, 17.06], [0.746, 8.781, 11.646], [3.136, 2.644, 16.134], [8.543, 2.568, 16.235], [4.889, 1.07, 14.428], [7.996, 8.122, 14.773], [1.2, 9.892, 17.716]]}, "structure_after_r2SCAN": {"cell_angstrom": [10.5, 10.5, 29.0], "elements": "O Si Si O O Si Si O O Si O O O O O O Si Si O O O O O Si O O O O O Si O O Si Si Si O O O O O Si O Si O O Si O Si O O O O O O Si Si Si O Si O Si O O O O O Si Si Si O O O O O O O Hf O O Hf Hf O Hf O Hf O O Hf O O O Hf O O Hf O Hf O O Hf O O O O Hf O O O Hf Hf O O O Hf O Hf O Hf O O O Hf O Hf O Hf O O O Hf O O Hf O O Hf O Hf O O O Hf O O O O O Lu O La O La O O Lu O O La La O O O Lu Lu", "tags": "01110110100100100000110011110000010110001101001101000110001101001101100012212112121121211212222111121122221221122221211121122112121112212211212211111111111111111111", "positions_angstrom": [[3.617, 1.126, 7.357], [6.144, 0.28, 13.385], [6.446, 1.511, 10.77], [7.741, 0.805, 10.027], [2.63, 7.328, 5.531], [5.471, 6.692, 12.865], [0.849, 2.641, 10.213], [6.095, 4.151, 5.768], [5.608, 6.939, 11.203], [1.507, 3.139, 6.153], [9.418, 0.23, 5.984], [5.018, 0.83, 10.352], [2.141, 4.634, 5.914], [0.182, 6.115, 5.976], [6.295, 2.985, 10.11], [10.441, 2.784, 5.821], [6.279, 2.517, 5.958], [1.749, 6.162, 6.307], [7.219, 9.412, 6.836], [8.988, 1.961, 7.907], [2.784, 0.117, 11.804], [0.073, 6.457, 10.987], [2.459, 2.173, 5.257], [8.832, 9.543, 6.937], [1.147, 4.7, 13.545], [4.866, 5.19, 13.086], [5.381, 9.784, 12.33], [-0.17, 8.771, 15.858], [9.32, 8.074, 6.541], [2.61, 7.685, 8.626], [4.846, 8.746, 6.297], [6.202, 2.205, 7.557], [6.778, 5.261, 6.758], [0.459, 8.658, 14.372], [9.443, 6.507, 6.912], [10.362, 1.332, 9.976], [9.038, 4.245, 12.718], [1.699, 2.822, 7.748], [9.465, 6.393, 8.544], [7.808, 2.2, 5.506], [10.069, 2.407, 15.593], [4.045, 8.897, 10.36], [3.26, 8.761, 6.074], [1.681, 8.193, 9.812], [5.09, 1.649, 5.241], [9.194, 1.832, 6.282], [2.369, 2.122, 9.862], [4.226, 10.202, 11.279], [9.324, 9.931, 8.436], [0.226, 4.085, 9.549], [3.969, 6.852, 8.94], [2.619, 8.9, 7.552], [6.53, 4.688, 8.258], [4.322, 7.601, 13.585], [0.009, 3.734, 12.988], [3.077, 2.262, 8.384], [6.088, 8.315, 7.203], [6.265, 6.781, 6.713], [10.347, 5.65, 9.703], [10.375, 2.404, 13.985], [3.602, 1.123, 5.726], [0.833, 2.913, 11.782], [8.343, 5.433, 6.413], [1.749, 6.509, 7.914], [6.722, 1.484, 12.352], [7.868, 0.584, 17.774], [5.746, 3.326, 8.635], [9.047, 0.909, 9.114], [4.992, 7.685, 9.932], [5.972, 8.356, 8.836], [3.092, 10.142, 5.224], [4.138, 3.494, 8.484], [0.544, 1.219, 16.129], [0.517, 7.82, 21.382], [0.566, 9.572, 23.337], [5.476, 9.709, 16.24], [1.932, 9.57, 21.862], [7.573, 6.073, 19.818], [3.189, 5.753, 15.606], [7.181, 2.563, 21.881], [6.295, 9.51, 18.055], [5.769, 0.818, 21.392], [4.26, 4.205, 16.353], [9.915, 6.276, 18.685], [9.772, 4.314, 22.973], [7.298, 9.974, 14.12], [8.624, 9.568, 23.403], [8.854, 7.787, 19.387], [5.379, 1.118, 18.17], [8.292, 4.313, 21.594], [2.829, 0.875, 17.739], [7.181, 6.064, 21.88], [3.367, 9.568, 23.397], [8.626, 6.067, 23.402], [1.932, 2.569, 21.86], [4.813, 9.414, 19.406], [3.464, 7.783, 19.13], [5.259, 4.01, 18.252], [7.596, 9.545, 19.828], [7.184, 9.565, 21.876], [9.99, 9.289, 18.831], [7.552, 7.827, 17.791], [5.811, 2.563, 23.353], [5.765, 4.313, 21.394], [1.93, 6.07, 21.862], [3.047, 7.82, 21.578], [4.816, 6.175, 19.477], [8.295, 7.815, 21.589], [9.771, 7.816, 22.972], [3.658, 4.514, 19.517], [2.348, 9.614, 19.727], [5.766, 7.809, 21.394], [8.625, 2.563, 23.406], [9.773, 0.817, 22.971], [5.811, 6.062, 23.353], [1.455, 2.597, 17.692], [0.515, 4.319, 21.381], [3.742, 0.658, 19.491], [2.728, 4.305, 17.748], [2.903, 10.134, 15.501], [0.568, 2.569, 23.338], [9.076, 4.472, 19.387], [2.791, 2.56, 19.772], [4.514, 4.317, 22.975], [5.81, 9.566, 23.344], [9.074, 0.613, 19.379], [2.349, 6.09, 19.786], [3.049, 0.818, 21.576], [0.193, 3.708, 18.755], [4.514, 7.816, 22.975], [0.396, 3.68, 16.206], [9.788, 8.097, 13.352], [7.052, 2.511, 17.565], [3.045, 4.322, 21.579], [0.567, 6.067, 23.339], [4.419, 0.952, 16.188], [0.52, 0.823, 21.381], [4.515, 0.816, 22.973], [8.956, 6.141, 15.479], [2.308, 7.993, 17.468], [8.298, 0.816, 21.586], [6.294, 6.041, 18.05], [3.368, 2.569, 23.389], [3.368, 6.07, 23.394], [7.837, 4.42, 17.806], [0.284, 1.176, 18.62], [4.961, 7.668, 17.599], [3.782, 8.153, 15.718], [6.921, 6.857, 13.562], [2.248, 1.217, 13.825], [5.875, 5.5, 16.147], [7.536, 4.636, 14.528], [5.763, 2.696, 16.032], [8.03, 2.522, 19.634], [2.828, 5.906, 13.599], [1.706, 7.603, 14.479], [0.824, 9.977, 13.5], [0.552, 6.043, 16.523], [0.436, 8.957, 11.373], [3.136, 2.59, 15.729], [8.505, 2.546, 15.95], [4.907, 0.978, 14.181], [8.19, 8.102, 14.766], [1.08, 9.896, 17.429]]}, "run_times": ["melt and quench of 2 cells with the learned potential PET-MAD, 64 runs (164 atoms): 2,017 to 5,329 s each on 4 vCPUs (AMD EPYC, Intel Xeon).", "r²SCAN relaxation, 128 runs (164 atoms): 129 to 757 s each on 16 vCPUs (AMD EPYC, Intel Xeon).", "HSE06 single point, 4 runs (164 atoms): 446 to 732 s each on 16 vCPUs (AMD EPYC, Intel Xeon)."]}